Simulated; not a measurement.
{"film": "amorphous In–Ga oxide (In:Ga = 1:5)", "defect": "one added H", "method": "Plane-wave PAW DFT in VASP 6.6.1, with the potentials In_d, Ga_d_GW, Zn, O and H, at 450 eV, in a periodic amorphous cell of about 72 metal atoms, made self-consistent at the one k-point (¼, ¼, ¼). Each run begins with a rough one in PBEsol, which in a charged cell gives a BRMIX warning, as it starts from neutral atoms. Every run is a single point at a structure that r²SCAN relaxed in our DFT code, in a cell that a learned potential had quenched. A defect's structure is a minimum from a search about one site. It needn't be the lowest there, nor its charge the stable one. The cell has one defect for about 100 O, and a uniform background cancels any charge. Its O are matched to the perfect film's by the least movement, which also names any vacant site, and a distance from the defect is from the nearest of that site and its H. r²SCAN and LAK are meta-GGAs, and HSE06 is a screened hybrid. A shift is a core electron's binding energy, as XPS sees it, less its element's mean in the perfect cell. An initial-state shift has no hole, and is that of the depth of r²SCAN's 1s level, for the metals too. A shift with the hole comes from the cost in total energy of taking an electron from one atom's O 1s, In 3d, Ga 2p or Zn 2p shell and out of the cell, while the valence electrons relax, without spin, and the atoms and the other core electrons are held. That cost less the 1s level's depth is set against its mean over eight O, or two atoms of that metal, drawn at random from the perfect cell, and the difference is added to the initial-state shift. A defect's cell is aligned with the perfect one on the levels of the half of the atoms that lie furthest from the defect. The atoms described are any hydroxyl's O, the nearest metal to any H on metal and, where electrons are trapped, the nearby metal or pair of metals whose spheres gain most s electrons in r²SCAN. Beside an H, those must also match the metals that hold the electrons in our DFT code. If that leaves no O or no metal, the most changed one is added, which is that within 4 Å whose 1s level the defect moves most, up or down. In, Ga and Zn count as bonded to O within 2.65, 2.35 and 2.5 Å, and to H within 2.45, 2.2 and 2.25, and H to O within 1.3.", "film's_making": "The film is modelled by 8 cubic, periodic and stoichiometric cells of 180 atoms, with no surface and no hydrogen of their own. A learned potential cooled each from a melt, at 10 K/ps from 1,900 to 700 K, at no pressure. r²SCAN relaxed the cells to zero pressure, though a cube keeps a shear stress of about 1 GPa, and aged them: it put a vacancy (neutral, and +2) or a proton at each O, or a hydride beside each metal atom, relaxed, undid that and relaxed again, and kept any form that was over 0.04 eV lower with no O–O or metal–metal bond. A wider search can still find lower ones. A sputtered or ALD film isn't made so, and its structure may differ.", "known_errors": "An initial-state shift can have the wrong sign beside a defect: in our first 450 or so defects, r²SCAN's hole added 0.4 to 1.0 eV at a hydroxyl, and took 0.3 to 1.0 eV from a metal with trapped electrons, 0.2 ± 0.1 from a hydride's metal and 0.1 ± 0.2 from an O beside a vacancy. Beside a charged defect that was alone, with no free carriers, the shifts would be roughly 0.2 eV higher for each positive charge and lower for each negative one, which can be 100% of them, and that isn't added. The few drawn atoms leave the zero of the shifts with a hole unsure by about 0.04 eV, or 8% of a shift of 0.5 eV. In five defects' cells, a cutoff of 600 eV or four k-points moved r²SCAN's shifts by at most 0.01 eV, or 2% of their mean size. Between gases, such shifts were within about 5% of those of PySCF with all electrons, though each metal had only two or three gases. No larger cell was tried, and no second code has repeated a film.", "lab_check": "Against hydroxyls' measured O 1s shifts in eight crystalline hydroxides and oxyhydroxides, r²SCAN's were 14% (0.16 eV) off on average, mostly too small, which passes our bar of 25%. LAK's and HSE06's were 12% off. In amorphous InGaZnO₄, ZnGa₂O₄ and ZnAl₂O₄, seven separations of O 1s from a metal's line, less the same in that metal's own oxide, were 92% (0.23 eV) off in r²SCAN, which misses that bar, though the sources themselves scatter by 0.1 to 0.3 eV. The shifts of metal–metal bonds in GaSe and InSe had the right sign and were 33% too small, but are too few for a test. No shift at a vacancy or a hydride was checked.", "series": "XPS shifts: added H atoms in amorphous In–Ga oxide (In:Ga = 1:5)", "cell": {"name": "cell 6, site 127", "atoms_with_no_defect": "In12 Ga60 O108", "side_Å": 13.13, "film's_density_g/cm³": 5.5}, "charge": "−1", "hydrogen_is": "H on metal", "atoms_within_4_Å_of_the_defect_or_described_below,_by_their_numbers_in_this_cell,_xyz_in_Å": "H 180: 0.00 0.00 0.00; In 7: 1.03 -0.75 1.15; Ga 28: -1.24 1.83 -0.63; O 166: -1.95 -1.30 0.00; O 149: -1.71 1.49 1.07; O 144: 1.40 0.05 -2.10; O 162: -1.45 0.69 -2.09; O 138: 2.49 0.91 0.25; Ga 25: 1.82 1.62 -1.25; Ga 63: 1.44 -1.76 -1.82; O 94: 0.44 2.78 -0.82; O 127: 1.55 -2.49 -0.16; O 103: 1.05 0.78 2.64; Ga 44: -0.56 1.58 2.45; Ga 56: -2.58 -0.65 -1.53; O 159: -0.13 -1.97 2.65; O 136: 0.02 -2.02 -2.98; In 6: -0.05 0.10 -3.60; O 73: 2.78 -1.56 2.15; Ga 26: -3.11 -2.21 0.99", "about_this_form": ["This form came from a search for H on metal, which usually isn't the lowest at this charge: in r²SCAN a hydroxyl beside a metal–metal bond is often lower.", "The film doesn't go back once this defect is undone, so its changes include a lasting rearrangement."], "atoms": [{"line": "O 1s of atom 166", "is": "the most changed O within 4 Å", "neighbours_(and_how_many_O_each_metal_has)": "Ga at 1.77 Å (4 O), Ga at 1.78 Å (4 O)", "from_the_defect_Å": 2.34, "in_the_perfect_film": "Ga at 1.83 Å (4 O), Ga at 1.84 Å (4 O), In at 2.19 Å (6 O)", "moved_from_there_Å": 0.21, "initial-state_shift_in_r²SCAN_eV": -1.16, "of_which_the_change_from_the_perfect_film_eV": -1.13, "shift_with_the_hole_eV": {"r²SCAN": -1.09, "LAK": -1.1, "HSE06": -1.13}}, {"line": "In 3d of atom 7", "is": "the nearest metal to an H on metal", "neighbours": "O at 2.14, 2.17, 2.24, 2.25 and 2.40 Å; H at 1.72 Å; nearest metal Ga at 3.11 Å", "from_the_defect_Å": 1.72, "in_the_perfect_film": "O at 2.12, 2.14, 2.19, 2.21, 2.22 and 2.25 Å; nearest metal Ga at 2.95 Å", "moved_from_there_Å": 0.95, "initial-state_shift_in_r²SCAN_eV": -0.4, "of_which_the_change_from_the_perfect_film_eV": -0.21, "shift_with_the_hole_eV": {"r²SCAN": -0.58, "LAK": -0.6, "HSE06": -0.64}}], "other_atoms_within_4_Å": {"columns": "the atom (and its neighbours), its distance from the defect in Å, its initial-state shift in r²SCAN, and the change in that from the perfect film, in eV", "rows": ["Ga 28 (4 O) 2.30 -0.12 -0.04", "O 149 (Ga2, was InGa2) 2.51 -0.94 -0.66", "O 144 (InGa2) 2.52 -0.56 -0.28", "O 162 (InGa2) 2.64 -0.02 0.02", "O 138 (InGa2, was Ga2) 2.67 -0.97 0.52", "Ga 25 (4 O) 2.74 -0.37 0.31", "Ga 63 (4 O, was 5 O) 2.90 -0.01 0.06", "O 94 (Ga3) 2.93 0.37 0.37", "O 127 (InGa2) 2.93 0.15 0.29", "O 103 (InGa2) 2.95 -0.42 0.02", "Ga 44 (4 O) 2.97 -0.05 -0.21", "Ga 56 (4 O) 3.07 -0.33 -0.39", "O 159 (InGa2) 3.30 0.40 0.03", "O 136 (InGa2) 3.60 0.09 0.11", "In 6 (6 O) 3.61 -0.29 -0.28", "O 73 (In2Ga, was InGa2) 3.84 -0.04 0.43", "Ga 26 (4 O) 3.94 -0.70 -0.41"]}, "initial-state_shifts_in_r²SCAN_of_the_cell's_108_O": {"mean_change_from_the_perfect_film_of_the_11_within_4_Å_eV": -0.03, "greatest_eV": {"here": 1.0, "at_the_same_sites_in_the_perfect_film": 0.89}, "number_over_+0.8_eV": {"here": 3, "at_the_same_sites_in_the_perfect_film": 1}}, "rough_addition_to_the_shifts_beside_the_defect_if_it_were_alone,_with_no_background_or_free_carriers,_as_a_point_charge_in_the_film's_calculated_static_permittivity_eV": -0.22, "mean_seconds_for_one_hole_on_16_vCPUs,_with_the_last_two_starting_from_r²SCAN's_orbitals": {"the start in PBEsol": 266, "r²SCAN": 436, "LAK": 544, "HSE06": 2692}, "run_times": ["r²SCAN ground state, with core levels and field gradients, in VASP, 2 runs (180 to 181 atoms): 748 to 999 s each on 16 vCPUs (AMD EPYC, Intel Xeon).", "single points with a core hole in r²SCAN, then LAK, then HSE06, in VASP, 2 runs (181 atoms): 3,915 to 3,967 s each on 16 vCPUs (AMD EPYC).", "LAK ground state, with core levels and field gradients, in VASP (181 atoms): 1,100 s on 16 vCPUs (AMD EPYC).", "HSE06 ground state, with core levels and field gradients, in VASP (181 atoms): 3,410 s on 16 vCPUs (AMD EPYC)."]}